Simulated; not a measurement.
{"formula": "YCuOSe", "space_group": "P4/nmm", "property": "lattice thermal conductivity", "of": {"temperature_K": 600}, "method": {"name": "the phonons' Boltzmann equation with three-phonon, four-phonon and isotope scattering, and wave-like tunnelling between branches, on forces from r²SCAN", "program": "The DFT code, phono3py 4.13 and FourPhonon 1.3, with our own scripts for the force constants", "known_error": "In our tests near 300 K, some in PBEsol, crystals that were too anharmonic for this method or had imaginary modes came out at 0.3 to 4 times the measured value."}, "notes": ["The crystal is taken as perfectly ordered, and any mixing of its elements on one kind of site, as in a solid solution, would usually lower the conductivity, and greatly if their masses differ widely.", "Wavevectors q are in the reciprocal axes of the conventional cell.", "The remaining notes are on the crystal's structure and ground state.", "r²SCAN puts Cu's and Ag's filled d levels too high, so such a compound's gap is typically 0.6 to 1.1 eV too narrow, and can close."], "caution": "Some of these results are doubtful; see the notes after them.", "structure": {"origin_choice": 2, "cell": {"a": 3.872, "c": 8.737}, "sites": [["Y", "2c", 0.25, 0.25, 0.3723], ["Cu", "2a", 0.75, 0.25, 0], ["O", "2b", 0.75, 0.25, 0.5], ["Se", "2c", 0.25, 0.25, 0.8185]], "relaxed_in": "r²SCAN", "starting_structure": "a calculated one from the Materials Cloud three-dimensional crystals database, as copied in the data set Massive Atomic Diversity"}, "values": {"conductivity_W_per_m_K": null}, "ground_state": {"method": "r²SCAN", "program": "dft", "energy_above_hull_meV_per_atom": 13, "magnetic_order": "none"}, "notes_on_the_results": {"notes": ["The conductivity isn't settled, since at 600 K the calculated widths of its phonons are on average 31.0% of their frequencies, counting none as over 100%, and we trust this perturbation theory only up to 8%. Without four-phonon scattering, whose calculated rates are unsure once they are so high, the mean width would be 16.1%. The fitted force constants give no imaginary phonon.", "The solution itself came to 1.26 W/(m K), as a mean over directions. That and the figures below may be far off, and count as no values. In our tests, crystals that were too anharmonic mostly came out at 0.4 to 0.9 times their measured conductivities, but CuI at 4 times. The force constants were fitted to the forces in 90 randomly displaced supercells, with Born charges found by perturbation theory with r²SCAN.", "By direction, the solution came to 1.67 W/(m K) in the plane of a and b, and 0.46 along c.", "The heat capacity is 2.45 MJ/(m³ K). In displacements as large as classical thermal motion's, the cubic forces are 26% of the harmonic ones. The strongest bonds set that figure, which says little of a loosely held atom. Over all the modes, most of which carry little heat, the phonons' widths are on average 31.0% of their frequencies, and would be 16.1% without four-phonon scattering. Four-phonon collisions make 18% of the scattering of those that carry the heat.", "Half of the heat is carried by phonons below 395 cm⁻¹, and nine tenths below 505, in a spectrum that reaches 598 and whose widest gap runs from 260 to 336. Half is carried by free paths of over 1.6 nm, in modes that hold 6.0% of the heat capacity. Half is carried by phonons that are faster than 3.2 km/s, and half by those that live longer than 0.43 ps. These medians follow whichever modes still carry the heat, so more scattering can raise them. Those figures are of the mean over directions. In the worst one, half of the heat is carried by modes that hold 0.09% of the heat capacity, and the carriers' velocities have a median component that way of 2.0 km/s, and their lifetimes a median of 2.1 ps. In the best, those are 4.9%, 2.6 km/s and 0.42 ps.", "By frequency, in steps of 100 cm⁻¹ from zero, the shares of the heat are 17, 13, 7, 16, 36 and 11%. By branch, counted from the lowest at each wavevector, the first 6 carry 4, 5, 6, 0, 0 and 0%, and the other 18 together 84%.", "These are the 8 modes with the largest shares of the heat on this mesh of 1,183 wavevectors, each with its number of equivalent wavevectors, its frequency, speed and lifetime, and their joint share: branch 3 at q = (0, 0, 1/7), ×2, 23 cm⁻¹, 4.1 km/s, 15 ps, 2.0%; branch 3 at q = (1/13, 0, 0), ×4, 34 cm⁻¹, 4.5 km/s, 3.4 ps, 1.4%; branch 22 at q = (2/13, 1/13, 3/7), ×16, 491 cm⁻¹, 5.6 km/s, 0.82 ps, 1.1%; branch 1 at q = (1/13, 0, 1/7), ×8, 21 cm⁻¹, 2.4 km/s, 5.9 ps, 1.1%; branch 3 at q = (1/13, 0, 1/7), ×8, 39 cm⁻¹, 4.0 km/s, 2.0 ps, 1.1%; branch 21 at q = (2/13, 1/13, 3/7), ×16, 457 cm⁻¹, 6.4 km/s, 0.54 ps, 0.9%; branch 21 at q = (1/13, 0, 1/7), ×8, 421 cm⁻¹, 9.3 km/s, 0.37 ps, 0.7%; branch 21 at q = (3/13, 1/13, 3/7), ×16, 456 cm⁻¹, 4.7 km/s, 0.70 ps, 0.7%. The modes nearest Γ also stand for the longer waves that the mesh misses, so their shares, and those of the lowest frequencies, depend on the mesh. The four-phonon rates are sampled at random, so the lifetime and share of a mode that is scattered mostly that way can be far off.", "It would be 26% higher without four-phonon scattering, the same with one isotope of each element, and 3% lower by relaxation times, which treat every collision as resisting the flow. Tunnelling between modes gives 19% of it, or 0.24 W/(m K), which is left out of the shares of the heat above. Our own correction for the longest sound waves, which phono3py's mesh samples poorly, gives 3% of the conductivity. In grains of 100 nm, whose walls scatter every phonon, it is 1.23 W/(m K), or 98% as much. Of the heat in those grains, tunnelling aside, half is carried below 396 cm⁻¹ and nine tenths below 508, and the lowest three branches carry 13%. With the bulk crystal's tunnelling, the conductivity within such a grain is 1.64 W/(m K) along a, 1.64 along b and 0.42 along c. Tunnelling isn't calculated again for the mean values without four-phonon scattering, with one isotope of each element and in grains, but is held at 0.24 W/(m K).", "By the fitted force constants, the lowest optical mode at Γ is 58 cm⁻¹, moving the atoms mostly perpendicular to c, with 47% of its kinetic energy on Cu and 43% on Y; and the lowest mode of the waves that double the cell, at Z, is 35 cm⁻¹, moving the atoms mostly perpendicular to c, with 68% of its kinetic energy on Y, 13% on Se and 11% on O. Under 40 cm⁻¹ the fit can be off by tens of cm⁻¹, and can hide a weak instability.", "At 600 K its phonons are strongly damped. Heat then also shifts their frequencies, which is left out, and can change the value by a third or more.", "A separate calculation of its harmonic spectrum, by frozen waves, found no imaginary mode at its own wavevectors."]}, "run_times": {"this_property": ["Drawing of randomly displaced supercells: 1 s on 4 vCPUs (AMD EPYC).", "r²SCAN single point, 80 runs: from 15 s (24 atoms, 12 k-points) to 42 s (40 atoms, 10 k-points) on 4 vCPUs (AMD EPYC), summing to 38 min.", "r²SCAN single point, 14 runs: from 12 s (40 atoms, 12 k-points) to 28 s (40 atoms, 3×3×3 k-mesh) on 16 vCPUs (AMD EPYC), summing to 4.0 min.", "r²SCAN DFPT permittivity and Born charges with their ground state (8 atoms, 100 k-points, further k-points of its own for the field's response): 45 s on 4 vCPUs (AMD EPYC).", "phono3py and FourPhonon, phonon Boltzmann transport with three-phonon scattering and randomly sampled four-phonon processes, after a fit of force constants to given forces (8 atoms, 1,183 three-phonon q-points): 2.0 min on 16 vCPUs (AMD EPYC).", "Together these used 4.2 vCPU-hours."]}}